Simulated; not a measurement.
{"formula": "K2TlGa3I6", "space_group": "C2/m", "property": "orbital make-up of the electronic states", "method": {"name": "r²SCAN+rVV10, with Löwdin's projections of the states", "program": "our DFT code", "known_error": "In our tests on 61 crystals, our DFT code and VASP agreed within 0.05 eV on a centre and 1 point on a share nine times in ten, but another choice of orbitals often changes a share by 10 to 60% of itself, and typically moves a centre by 0.1 eV, or by 0.3 for an early metal's d and 0.7 for a metal's p."}, "notes": ["Our DFT code projects the states on free atoms' orbitals, made orthogonal by Löwdin's method, and our own script averages over energy, so counts and shares are approximate.", "A shell's centre is the mean energy of the middle 80% of its filled states, over all its element's atoms, and its marks are the means around their 10% and 90% points. Its count includes its share of the bonds, so a formally empty shell has one too.", "Energies are from the valence-band top, and states are counted down to −17 eV. A shell may have gaps between its marks, so its centre is a mean and needn't be a level. Weight in a distant band can pull a mark far out, and the centre too.", "The shares of the highest filled and the lowest empty state are means over any states that are degenerate with them. Those within 0.3 eV can differ, since a flatter band nearby can outweigh that state.", "The rest of the states lies in shells that aren't named, such as most elements' outer s, or in no orbital, as between the atoms. Most metals' empty p shells aren't projected on, so their neighbours' counts and shares take in part of that weight.", "These states are calculated without spin–orbit coupling, which would split I 5p and Tl 6p.", "The remaining notes are on the crystal's structure and ground state.", "Without spin–orbit coupling, the gap in r²SCAN+rVV10 of a halide of Tl or Pb is typically about 10% too narrow.", "With spin–orbit coupling a gap in r²SCAN+rVV10 is usually too narrow, so it needn't be nearer the real one than the gap without."], "values": {"filled_shells": {"K 3p": {"electrons_per_atom": 6.0, "centre_eV": -13.51, "lower_mark_eV": -13.6, "upper_mark_eV": -13.4}, "Tl 6s": {"electrons_per_atom": 2.0, "centre_eV": -4.42, "lower_mark_eV": -5.4, "upper_mark_eV": -0.9}, "Tl 6p": {"electrons_per_atom": 1.0, "centre_eV": null, "lower_mark_eV": null, "upper_mark_eV": -0.9}, "Ga 4s": {"electrons_per_atom": 2.0, "centre_eV": -3.44, "lower_mark_eV": -5.0, "upper_mark_eV": -0.4}, "Ga 4p": {"electrons_per_atom": 1.0, "centre_eV": null, "lower_mark_eV": null, "upper_mark_eV": -1.7}, "I 5p": {"electrons_per_atom": 5.3, "centre_eV": -1.94, "lower_mark_eV": -3.6, "upper_mark_eV": -0.8}}, "shares_within_0.3_eV_of_the_valence_band_top_percent": {"I 5p": 61, "Ga 4s": 27, "Tl 6s": 8, "Tl 6p": 1, "Ga 4p": 1, "the rest": 2}, "shares_within_0.3_eV_of_the_conduction_band_bottom_percent": {"Ga 4p": 48, "Tl 6p": 32, "I 5p": 4, "the rest": 16}, "shares_of_the_highest_filled_state_percent": {"I 5p": 61, "Ga 4s": 26, "Tl 6s": 11, "the rest": 2}, "shares_of_the_lowest_empty_state_percent": {"Ga 4p": 58, "Tl 6p": 24, "I 5p": 1, "the rest": 16}}, "structure": {"cell": {"a": 20.898, "b": 4.762, "c": 9.596, "beta": 103.79}, "sites": [["K", "4i", 0.334, 0, 0.6669], ["Tl", "2a", 0, 0, 0], ["Ga", "2c", 0, 0, 0.5], ["Ga", "4i", 0.3325, 0, 0.1661], ["I", "4i", 0.1631, 0, 0.5938], ["I", "4i", 0.1713, 0, 0.075], ["I", "4i", 0.4963, 0, 0.2612]], "relaxed_in": "r²SCAN+rVV10", "starting_structure": "a calculated one from the Alexandria database"}, "ground_state": {"method": "r²SCAN+rVV10", "program": "our DFT code", "energy_above_hull_meV_per_atom": 110, "magnetic_order": "none"}, "notes_on_the_results": {"notes": ["Part of Tl 6p lies far down, among the s bands, which pull its lower mark down to −12.2 eV, and can pull its centre too, which comes out at −3.56 eV, so neither is given as a value.", "Part of Ga 4p lies far down, among the s bands, which pull its lower mark down to −12.1 eV, and can pull its centre too, which comes out at −3.59 eV, so neither is given as a value.", "The highest energy at which K 3p holds most of the states is −13.44 eV, and the next band begins 0.95 eV above that."]}, "run_times": {"this_property": ["Our DFT code, r²SCAN+rVV10 single point with density of states (12 atoms, 108 k-points, 864-point k-mesh for the density of states): 68 s on 16 vCPUs (Intel Xeon)."]}}